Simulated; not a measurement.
{"formula": "KMnPuSe3", "space_group": "Cmcm", "property": "effective masses", "method": {"name": "r²SCAN+rVV10 without spin–orbit coupling or phonons, as the bare bands' conductivity masses, averaged over each edge's carriers at 300 K", "program": "The DFT code and BoltzTraP2 26.3.1"}, "notes": ["A carrier's mass is the harmonic mean over directions.", "The distance to the next band is the least at one k-point, among the states within 0.1 eV of the edge.", "The moments are held in their order, which a real crystal may have lost at 300 K. Another order, even of nearly the same energy, can halve or double a heavy mass.", "Values are capped at 50 mₑ. A heavier mass is only rough, and the interpolation's noise can make it far too light.", "In reality an actinide's 5f bands are much changed by spin–orbit coupling and by correlation, which are left out, so the figures for any edge that is made of them are only a rough guide.", "The remaining notes are on the crystal's structure and ground state.", "A partly filled 5f shell has several states in r²SCAN, and a calculation can end in one that is up to 0.1 eV per atom above the lowest, with another gap and another ranking of the magnetic orders.", "r²SCAN puts the filled 5f levels of plutonium too high and the empty ones too low, so the real gap may be much wider than r²SCAN's.", "With spin–orbit coupling a gap in r²SCAN+rVV10 is usually too narrow, so it needn't be nearer the real one than the gap without.", "r²SCAN+rVV10 can choose the wrong magnetic order, or give one to a crystal that really has none."], "caution": "Some of these results are doubtful; see the notes after them.", "structure": {"cell": {"a": 4.244, "b": 14.241, "c": 11.226}, "sites": [["K", "4c", 0, 0.2542, 0.25], ["Mn", "4c", 0, 0.5354, 0.25], ["Pu", "4a", 0, 0, 0], ["Se", "4c", 0, 0.9341, 0.25], ["Se", "8f", 0, 0.3689, 0.5658]], "relaxed_in": "r²SCAN+rVV10", "starting_structure": "a calculated one from the Alexandria database"}, "values": {"electron_mass_mₑ": 9.7, "electron_masses_by_direction_mₑ": {"along c": 6.6, "along a": 7.1, "along b": "over 50"}, "electron_density_of_states_mass_mₑ": 11, "effective_density_of_conduction_states_at_300_K_per_cm3": 9.1e+20, "distance_to_the_next_conduction_band_of_its_spin_eV": 0.0, "hole_mass_mₑ": 8.6, "hole_masses_by_direction_mₑ": {"along c": 3.1, "along a": 37, "along b": "over 50"}, "hole_density_of_states_mass_mₑ": 8.3, "effective_density_of_valence_states_at_300_K_per_cm3": 5.9e+20, "distance_to_the_next_valence_band_of_its_spin_eV": 0.0}, "ground_state": {"method": "r²SCAN+rVV10", "program": "dft", "energy_above_hull_meV_per_atom": 20, "magnetic_order": "antiferromagnetic"}, "notes_on_the_results": {"notes": ["Electrons: 6.58 mₑ along c, 7.14 along a and 58 along b, with a harmonic mean of 9.70. Their density-of-states mass, with all bands and valleys, is 10.9 mₑ. At the edge's own wavevector, the next band of its spin lies 0.01 eV higher. Among the states within 0.1 eV of the edge, that vertical distance falls to zero.", "Holes: 3.14 mₑ along c, 37.2 along a and 440 along b, with a harmonic mean of 8.63. Their density-of-states mass, with all bands and valleys, is 8.25 mₑ. At the edge's own wavevector, the next band of its spin lies 0.12 eV lower. Among the states within 0.1 eV of the edge, that vertical distance falls to zero.", "The gap of these bands, 0.76 eV, is well under HSE06's, 2.53, so their edges may be other states than the real ones, or have other shapes.", "The magnetic cell is twice as large as the crystal's primitive cell. That folds the bands, so the next band can be the same one, brought from another wavevector.", "The remaining notes are on the crystal's structure and ground state.", "The ground state's moments on plutonium are the spins alone, without the orbital moments that spin–orbit coupling brings. The real moments on plutonium, and their order, may be quite different, or they may vanish.", "The ground state's band edges weren't searched for again with spin–orbit coupling, so its gap with that may be too wide."], "on_the_method": {"known_error": "We have no test on magnets or on bands as narrow as its electrons' and holes', whose masses depend strongly on the functional, and whose real carriers often hop as small polarons."}}, "run_times": {"this_property": ["r²SCAN+rVV10 single point with band energies, 6 runs (24 atoms, 60 k-points, spin-polarised): from 2.8 min (bands at 5 k-points) to 13 min (bands at 320 k-points) on 16 vCPUs (Intel Xeon), summing to 45 min.", "BoltzTraP2, band interpolation and Boltzmann transport (24 atoms, 22 bands, 203 irreducible k-points): 4 s on 4 vCPUs (AMD EPYC).", "Together these used 12 vCPU-hours."]}}